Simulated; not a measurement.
{"formula": "Zn", "space_group": "P6_3/mmc", "property": "the optical frequencies, with the atoms that move in each", "method": {"name": "lattice dynamics at Γ, starting from the crystal as relaxed in SCAN", "program": "VASP 6.6.1", "run_in": "SCAN", "as_run": ["VASP calculated the vibrations at Γ from displacements in SCAN, for the relaxed crystal."], "in_general": "The harmonic frequencies at the zone centre of the primitive cell are calculated in the ground state's own method and magnetic order, for a metal or an insulator. They leave out the longitudinal shift, anharmonicity and the rest of the zone, so they can't show that a crystal is stable. Against 15 or more crystals' measurements, r²SCAN's and HSE06's highest frequency was typically 2 or 3% off, more if soft. Our DFT code gives the force constants, or VASP the forces on displaced atoms, from which our own scripts take them. The scripts impose the crystal's symmetry and the acoustic sum rule, and find the modes."}, "notes": ["VASP calculated the vibrations at Γ from displacements in SCAN, for the relaxed crystal."], "values": {"lowest_optical_vibration_at_Γ_in_cm⁻¹": 74, "highest_vibration_at_Γ_without_the_longitudinal_shift_in_cm⁻¹": 133}, "structure": {"cell": {"a": 2.575, "c": 4.952}, "sites": [["Zn", "2c", "1/3", "2/3", 0.25]], "relaxed_in": "SCAN", "starting_structure": "a measured one from the Crystallography Open Database"}, "notes_on_the_results": {"notes": ["Optical vibrations at Γ in cm⁻¹: 74 (×2), 133.", "The root mean square of all the frequencies at Γ, with the three acoustic ones as zero, is 69 cm⁻¹."]}, "run_times": {"this_calculation": ["VASP, SCAN forces in one displaced cell for Γ phonons, 4 runs (2 atoms, 8,125 k-points): 81 s to 4.5 min each on 16 vCPUs, summing to 11 min."]}}